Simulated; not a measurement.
{"formula": "Cu3MnSe2S2", "space_group": "C2", "property": "electric field gradients and quadrupole couplings", "method": {"name": "r²SCAN", "program": "dft", "known_error": "In our tests on 74 crystals, none a known magnet or with a U, 83 quadrupole couplings lay typically 10% from the measured ones, but small ones can be far off, and in four salts with nearly degenerate d orbitals Fe's Mössbauer splittings were mostly 1.6 to 3 times too large."}, "notes": ["The gradients are for atoms at rest. Vzz is the tensor's principal value of largest size. A coupling is the size of eQVzz/h, for the isotope's tabulated quadrupole moment Q (Stone, IAEA, INDC(NDS)-0833, 2021). A site's number counts its element's sites in the structure's order.", "The gradients are those of the magnetic state, whose order, uneven filling of the orbitals or slight distortion can give a site a gradient or an asymmetry that the structure's symmetry forbids. Where it makes a site's atoms differ, the largest is given. An NQR line leaves out the hyperfine field of that order, which would split it.", "The remaining notes are on the crystal's structure and ground state.", "Without a U, r²SCAN can turn an insulating sulfide or selenide with moments into a metal, as r²SCAN did GaV₄S₈ in our tests, though most such metals had no gap in HSE06 either.", "r²SCAN can give a metal moments that are too large, or that the real one lacks, and can choose the wrong order."], "caution": "Some of these results are doubtful; see the notes after them.", "structure": {"cell": {"a": 11.989, "b": 5.371, "c": 5.378, "beta": 116.59}, "sites": [["Cu", "2a", 0, 0, 0], ["Cu", "4c", 0.25, 0.4761, 0.2721], ["Mn", "2b", 0, 0.455, 0.5], ["Se", "4c", 0.1256, 0.727, 0.8768], ["S", "4c", 0.1262, 0.2247, 0.3748]], "relaxed_in": "r²SCAN", "starting_structure": "a calculated one from the Open Quantum Materials Database"}, "values": {"sites": {"Cu1": {"Vzz_1e21_V_per_m2": 1.86, "asymmetry": 0.62, "Vzz_axis": "at 82° to its shortest bond (to S)", "isotope": "63Cu", "quadrupole_coupling_size_MHz": 9.89, "highest_NQR_line_MHz": 5.26}, "Cu2": {"Vzz_1e21_V_per_m2": -1.49, "asymmetry": 0.75, "Vzz_axis": "at 32° to its shortest bond (to S)", "isotope": "63Cu", "quadrupole_coupling_size_MHz": 7.93, "highest_NQR_line_MHz": 4.32}, "Mn": {"Vzz_1e21_V_per_m2": -1.86, "asymmetry": 0.92, "isotope": "55Mn", "quadrupole_coupling_size_MHz": 14.8, "highest_NQR_line_MHz": 3.97}, "Se": {"Vzz_1e21_V_per_m2": -0.65, "asymmetry": 0.68}, "S": {"Vzz_1e21_V_per_m2": 0.26, "asymmetry": 0.63, "isotope": "33S", "quadrupole_coupling_size_MHz": 0.433, "highest_NQR_line_MHz": 0.231}}}, "ground_state": {"method": "r²SCAN", "program": "dft", "energy_above_hull_meV_per_atom": 40, "magnetic_order": "ferrimagnetic"}, "notes_on_the_results": {"notes": ["By Löwdin's projections, Cu1's d orbitals hold 9.64 electrons, and dxy + dx²−y² − (dxz + dyz)/2 − dz² is −0.01, with z along the axis of Vzz; Cu2's d orbitals hold 9.63 electrons, and dxy + dx²−y² − (dxz + dyz)/2 − dz² is +0.01, with z along the axis of Vzz. These counts move charge from anions to cations, so they compare only between sites with like neighbours, and to about 0.03 electron. A positive imbalance makes Vzz more positive, but uneven p orbitals, which aren't counted, often outweigh it.", "At Mn, Se and S, a coarser mesh of k-points may change the gradient by up to a quarter, or by 0.04 × 10²¹ V/m² where it is small.", "Where the asymmetry is near 1, Vzz's sign and axis say little."]}, "run_times": {"this_property": ["r²SCAN single point with electric field gradients, 2 runs (8 atoms, spin-polarised): 2.3 min (1,152 k-points) and 4.3 min (2,560 k-points) on 16 vCPUs (AMD EPYC).", "r²SCAN single point (8 atoms, 1,024 k-points, spin-polarised): 2.1 min on 16 vCPUs (AMD EPYC).", "Together these used 2.3 vCPU-hours."]}}